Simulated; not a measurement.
{"formula": "Sr2RhIrGe2", "space_group": "Ibam", "property": "optical response and colour of a metal", "method": {"name": "r²SCAN+rVV10", "program": "dft", "known_error": "In our tests on 21 metals, its reflectance near 633 nm missed the measured one by 4 percentage points in the median, but by 19 to 28 in copper, TiN and AuAl₂, and in an earlier test by 38 in VN."}, "notes": ["The spectrum is that of independent particles, without local fields or spin–orbit coupling. The free electrons' damping isn't calculated, but taken as 0.1 eV. The transitions between bands are smeared by 0.1 eV, and their lifetimes, which would smooth peaks and dips, are left out.", "A reflectance is a flat surface's at normal incidence, and the colour is that of its mirror reflection in daylight. They and ε are means over polarisations. The film is free-standing and has that mean ε, and the sunlight is AM1.5G. The sphere is far smaller than the wavelength, and a value for a range is a mean over photon energy. The dip is the lowest clear local minimum from 390 to 750 nm, and its place is only rough.", "Local fields would change ε most for light polarised perpendicular to its layers.", "The lowest plasmon is taken as the first energy at which ε₁ rises through zero with an ε₂ under 2, or under 5 if that zero is sharp. The strongest peak of energy loss can lie far higher. Over 8 eV ε₁ often grazes zero, so the plasmon can be many eV wide, and another zero could have counted. Its energy hasn't been tested against measurement."], "values": {"unscreened_plasma_energy_of_free_electrons_eV": 3.28, "least_unscreened_plasma_energy_over_polarisations_eV": 2.86, "polarisation_of_plasmon_and_onset": "along b", "lowest_plasmon_eV": 12.37, "interband_onset_eV": null, "reflectance_percent": {"450 nm": 28, "550 nm": 42, "633 nm": 49, "650 nm": 48}, "permittivity_at_633_nm": {"ε1": 0.2, "ε2": 16}, "dip_in_reflectance": {"wavelength_nm": 460, "reflectance_percent": 28}, "interband_ε2": {"0.5 eV": 14, "0.75 eV": 19, "1 eV": 21, "1.25 eV": 13, "1.5 eV": 12, "2 eV": 15, "3 eV": 8.6, "5 eV": 4.7}, "colour_CIELAB": {"L*": 72, "a*": 2, "b*": 17, "C*": 17}, "sunlight_absorbed_by_an_opaque_piece_percent": 53, "daylight_through_a_10_nm_film_percent": 39, "width_of_hyperbolic_range_eV": 0.0, "absorption_of_a_small_sphere_in_water_um2_per_um3": {"400 to 700 nm": 21, "700 to 1350 nm": 9.0}, "mean_interband_ε2_from_800_to_2500_nm": 16}, "structure": {"cell": {"a": 5.876, "b": 16.982, "c": 5.874}, "sites": [["Sr", "8j", 0.2492, 0.1539, 0], ["Rh", "4a", 0, 0, 0.25], ["Ir", "4b", 0.5, 0, 0.25], ["Ge", "8j", 0.2494, 0.4218, 0]], "relaxed_in": "r²SCAN+rVV10", "starting_structure": "a calculated one from the Alexandria database"}, "ground_state": {"method": "r²SCAN+rVV10", "program": "dft", "energy_above_hull_meV_per_atom": 13, "magnetic_order": "none"}, "notes_on_the_results": {"notes": ["The free electrons' plasma energy is 3.28 eV (2.9 along a, 3.9 along b and 3.0 along c). The plasmon is given for light polarised along b, where the crystal conducts best. That polarisation's ε₁ first rises through zero at 1.76 eV, but with an ε₂ of 7.9 that is too damped to count as a plasmon. The lowest zero that is sharp, or has little loss, is the plasmon at 12.37 eV. By axis, the lowest plasmons are: 5.39 eV (a zero at 0.58 eV is too damped) along a, none under 8 eV (a zero at 1.76 eV is too damped) along b and none under 8 eV (a zero at 0.58 eV is too damped) along c.", "Up to 8 eV, the mean ε₂ of the transitions between bands has local peaks of 21 at 1.0 eV, 16 at 1.9 eV and 9.1 at 3.4 eV. For light polarised along b, the ε₂ of the transitions between bands is already over 1 at 0.3 eV, the lowest energy that is looked at, so no onset is given. A clear window, in which it stays under 1 just above the plasmon, is looked for only where the plasmon lies under 5 eV.", "At 633 nm, by axis, ε is −0.17 + 19i along a, −1.2 + 9.0i along b and 2.0 + 19i along c. Depending on the polarisation, it reflects 53% along a, 43% along b and 51% along c, a contrast of 10 points.", "Between 0.5 and 5 eV, a small sphere of it in water absorbs with its most prominent peak at 2.52 eV, where its cross-section for each volume is 27 μm² per μm³ and ε is 0.40 + 3.3i for the polarisation that absorbs most. By 5 eV that cross-section has risen further, to 72. The sphere's plasmon needs ε₁ near −3.5 and a small ε₂.", "From 3.42 eV to 5.41 eV, ε₁ is negative for one polarisation and positive for another, and that is the widest of several such stretches. But to count as hyperbolic it has to be larger in size than ε₂ in both, and no such range is 0.05 eV wide. Within that stretch it comes nearest at 4.36 eV, where ε is −2.9 + 5.3i along a, 4.0 + 5.8i along b and −2.6 + 5.7i along c."]}, "run_times": {"this_property": ["r²SCAN+rVV10 single point with independent-particle optics (12 atoms, 240 k-points, 120-point k-mesh for the optics, 205 bands, k·p interpolation between the k-points): 51 s on 16 vCPUs (AMD EPYC)."]}}